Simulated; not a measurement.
{"formula": "Sr(NH3)2I2", "space_group": "C2/m", "property": "relaxed structure and formation energy", "method": {"name": "r²SCAN+rVV10", "program": "dft", "known_error": "On molecular and organic crystals with hydrogen in our tests, none with a Hubbard U, it put 14 formation energies 0.1 eV per atom below their measured enthalpies, and made volumes 5% too small, on average. Its competing phases and elements may have used any of our builds. Put on one zero, their energies agreed within 0.13 meV per atom in nine of ten, but about one magnetic run in fifty ended in another state."}, "notes": ["The values with spin–orbit coupling rest on a further run, with no atom moved. All the others leave it out.", "The hull is built from a list of measured and predicted phases of these elements, in the same method. Most of those were relaxed by a learned potential and then loosely by DFT, which in a few left the potential's cell as it was.", "The formation energy leaves out zero-point energy, which matters with so much hydrogen, and in our tests those of compounds rich in N–H bonds lay 0.06 to 0.19 eV per atom below their measured enthalpies.", "A label such as H1 counts that element's sites, in the structure's order.", "Our list of phases has no other structure of this formula, so none was compared.", "The gap in r²SCAN+rVV10 is typically 20 to 30% too narrow, by our tests.", "With spin–orbit coupling a gap in r²SCAN+rVV10 is usually too narrow, so it needn't be nearer the real one than the gap without."], "values": {"formation_energy_eV_per_atom": -0.839, "energy_above_hull_meV_per_atom": 0, "cohesive_energy_eV_per_atom": 3.43, "band_gap_eV": 4.31, "gap_is_direct": true, "least_direct_gap_eV": 4.31, "density_g_per_cm3": 2.89, "volume_Å3_per_atom": 19.6, "magnetic_order": "none", "formation_energy_with_spin_orbit_eV_per_atom": -0.834, "band_gap_with_spin_orbit_eV": 4.1, "least_direct_gap_with_spin_orbit_eV": 4.1, "dimensions_of_bonding": 1, "is_polar": false, "nearest_neighbours_Å": {"N–H": 1.02, "Sr–N": 2.63, "H–I": 2.83}, "neighbours": {"Sr": "2 N at 2.63 Å (180° apart) and 4 I at 3.28 Å [SrN₂I₄ octahedron, angles 86 to 94°]", "N": "3 H at 1.02 Å and 1 Sr at 2.63 Å", "H1": "1 N at 1.02 Å, facing 1 I at 2.83 Å (N–H···I 177°)", "H2": "1 N at 1.02 Å, facing 1 I at 2.90 Å (N–H···I 161°)", "I": "3 H (1 at 2.83 and 2 at 2.90 Å) (bonded to other atoms) and 2 Sr at 3.28 Å (Sr–I–Sr 94°)"}, "lowest_mixture_of_other_formulas": [{"formula": "NH3", "space_group": "P2_13", "share_of_atoms": 0.727, "formation_energy_eV_per_atom": -0.365, "structure_is_from": "the Materials Project"}, {"formula": "SrI2", "space_group": "Pnma", "share_of_atoms": 0.273, "formation_energy_eV_per_atom": -1.944, "structure_is_from": "the Materials Project"}], "energy_above_that_mixture_meV_per_atom": -44}, "structure": {"cell": {"a": 14.321, "b": 4.794, "c": 6.371, "beta": 99.62}, "sites": [["Sr", "2a", 0, 0, 0], ["N", "4i", 0.1324, 0, 0.3408], ["H", "4i", 0.1973, 0, 0.295], ["H", "8j", 0.1312, 0.1685, 0.4378], ["I", "4i", 0.3813, 0, 0.188]], "relaxed_in": "r²SCAN+rVV10", "before_relaxation": {"source": "a guess, made by putting other elements into another crystal's structure, and relaxing or resizing it with learned potentials", "space_group": "C2/m", "cell": {"a": 14.747, "b": 4.766, "c": 6.494, "beta": 98.02}, "sites": [["Sr", "2a", 0, 0, 0], ["N", "4i", 0.127, 0, 0.3299], ["H", "4i", 0.1901, 0, 0.2834], ["H", "8j", 0.1255, 0.1692, 0.4251], ["I", "4i", 0.3799, 0, 0.1881]]}}, "notes_on_the_results": {"notes": ["DFT reaches this structure both by itself and after a learned potential has taken the relaxation's first steps. No distortion of lower symmetry was looked for, except any that an order of spins or orbitals brings, so the crystal may be unstable against one.", "Through its 2 N and 4 I, Sr shares edges with 2 Sr.", "The strongest bonds, judged by their lengths, form chains, and the shortest contact between those is H–I at 2.83 Å. Between atoms other than H it is N–I at 3.85 Å.", "The formation energy is relative to fcc Sr (ferromagnetic in r²SCAN+rVV10, unlike the real metal; the moments lower that metal by about 8 meV per Sr atom), N₂ molecules, H₂ molecules and solid I₂.", "No moments survive from a start with parallel spins.", "The band gap is direct, at Γ."]}, "run_times": {"relaxation_and_ground_state": ["The learned potential PET-MAD, first guess at the structure, which DFT may not use (11 atoms): 16 s on 4 vCPUs (AMD EPYC).", "r²SCAN+rVV10 single point, 3 runs (11 atoms): from 5 s (32 k-points) to 11 s (48 k-points, spin-polarised) on 4 vCPUs (Intel Xeon), summing to 27 s.", "r²SCAN+rVV10 relaxation, 3 runs (11 atoms): from 4 s (50 k-points, 2 steps) to 17 s (50 k-points, 12 steps) on 16 vCPUs, summing to 31 s.", "r²SCAN+rVV10 relaxation, 2 runs (11 atoms, 32 k-points): 15 s (4 steps) and 23 s (12 steps) on 4 vCPUs (Intel Xeon).", "r²SCAN+rVV10 single point with band energies (11 atoms, 50 k-points, bands at 97 k-points): 5 s on 16 vCPUs (AMD EPYC).", "r²SCAN+rVV10 single point with band energies (11 atoms, 50 k-points, bands at 5 k-points): 11 s on 4 vCPUs (Intel Xeon).", "r²SCAN+rVV10+SOC single point with band energies, 2 runs (11 atoms, 32 k-points): 5 s (with a search for the band edges over many further k-points) and 6 s (bands at 10 k-points) on 16 vCPUs.", "Together these used 19 vCPU-minutes."]}}